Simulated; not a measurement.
{"formula": "PbSe", "space_group": "Fm-3m", "property": "point defect", "of": {"defect": "F on Se's site"}, "method": {"name": "DD-RSH-CAM supercell at one k-point, with the atoms held where r²SCAN+rVV10 left them after a search in PBEsol, and corrected for its size", "program": "VASP 6.6.1, with our DFT code for the band gap and the permittivities, and pydefect 0.10.1 for the correction", "known_error": "Seventeen donors' levels were 0.19 eV from measured ones on average, but the six deeper than 0.1 eV were 0.4 off and the worst 1.7."}, "notes": ["Charges from +1 to −1 were calculated, in a supercell of 54 atoms whose images lie 13.0 Å apart. There, at one mean-value k-point, away from Γ, VASP relaxed ten defect structures with PBEsol, and then, with r²SCAN+rVV10, the best at each charge that the defect held. A relaxation stops, often at its first step in the second functional, once it is predicted to gain under 4 meV more in the first or 8 meV in the second, and that gain is counted. One that runs out of steps may have up to 50 meV left. The size correction (after Kumagai and Oba) uses a static permittivity of over 200.", "VASP then ran DD-RSH-CAM on two of the defect's structures and on the perfect cell, with the atoms held. Those are the states that were stable in r²SCAN or might become so, and the hybrid hasn't tested any other charge. The valence-band top is the perfect cell's highest level, moved by r²SCAN's step from its k-point to the true top, and the gap of 0.5 eV is DD-RSH-CAM's by our DFT code. Spin–orbit coupling is left out, and may narrow that gap by up to about 1 eV. DD-RSH-CAM's share of exact exchange falls from 100% at short range to 6% at long range, which is the inverse of the crystal's electronic permittivity, and is half way between at 0.4 Å.", "Only the nearest neighbours are listed, so longer bonds may be left out.", "A shallow level's depth isn't the hybrid's own, since the model takes its mass and permittivity from the study in r²SCAN.", "The remaining notes are on the crystal's structure and ground state.", "Without spin–orbit coupling, the gap in r²SCAN+rVV10 of a compound of Pb, Bi or Po can be far wider than the real one, as it is in PbTe and Bi₂Te₃.", "With spin–orbit coupling a gap in r²SCAN+rVV10 is usually too narrow, so it needn't be nearer the real one than the gap without."], "caution": "Some of these results are doubtful; see the notes after them.", "structure": {"cell": {"a": 6.14}, "sites": [["Pb", "4a", 0, 0, 0], ["Se", "4b", 0.5, 0.5, 0.5]], "relaxed_in": "r²SCAN+rVV10", "starting_structure": "a calculated one from the Materials Project"}, "values": {"host_band_gap_eV": 0.53, "stable_charges": [1, 0], "further_charges_may_be_stable": true, "transition_levels": [{"charges": "+1/0", "above_valence_band_eV": 0.53, "below_conduction_band_eV": 0.0, "kind": "shallow donor"}]}, "ground_state": {"method": "r²SCAN+rVV10", "program": "our DFT code", "energy_above_hull_meV_per_atom": 0, "magnetic_order": "none"}, "notes_on_the_results": {"notes": ["As the Fermi level rises through the gap, the defect's charge goes from +1 to 0. (+1/0) is shallow: no deeper state of its electron was found, and a hydrogen-like model with a calculated band mass of 0.17 free-electron masses binds it by under 0.01 eV. No negative state was found to be stable in the gap.", "Counting from the valence-band top, the study from r²SCAN+rVV10's energies, in HSE06's gap of 0.7 eV, has (+1/0) shallow, under 0.01 eV from the conduction-band bottom by a hydrogen-like model.", "At a charge of +1, it has 3 Pb at 2.47 to 2.76 Å, where Se had 6 Pb at 3.07 Å (of which 3 Pb are now 3.76 to 3.81 Å away), and lies 0.8 Å off the site.", "In DD-RSH-CAM some of the charge is in a band at a charge of 0, so that state is left out.", "At a charge of −1 the extra electrons spread widely from each of the search's usual starting structures that settled in PBEsol, whose conduction band lies too low. So three distorted starting structures were relaxed again at a k-point where that band lies 0.86 eV higher. None gave a settled structure with those electrons localised in the gap. A DX centre isn't ruled out.", "These further numbers aren't settled. A state at a charge of 0 isn't counted, since some of the charge is in a band. If it is counted, then by DD-RSH-CAM's own states, at +1 and 0, (+1/0) lies 0.21 eV inside the conduction band. The energy of so spread an electron depends on the cell. At its one k-point, the perfect crystal's lowest empty level lies 0.48 eV above the conduction-band bottom, and the electron gains up to 0.10 eV by exchange with itself.", "The remaining notes are on the crystal's structure and ground state.", "The crystal's relaxation began in space group Pnma with 8 atoms in the primitive cell, and ended within 0.03 Å of the higher symmetry of space group Fm-3m.", "An estimate puts this formula's other structure higher. It rests on a stored DFT result in our DFT code's r²SCAN+rVV10."]}, "run_times": {"this_property": ["Our DFT code, r²SCAN DFPT permittivity and Born charges with their ground state (2 atoms, 9×9×9 k-mesh, further k-points of its own for the field's response): 14 s on 4 vCPUs (AMD EPYC).", "Our DFT code, RPA@r²SCAN dielectric matrix at one q-point with its ground state (2 atoms, 2×2×2 k-mesh, 519 empty bands, 150 eV screening cutoff): 4 s on 4 vCPUs (AMD EPYC).", "Our DFT code, DD-RSH-CAM single point (2 atoms, 6×6×6 k-mesh): 10 s on 16 vCPUs (AMD EPYC).", "Our DFT code, r²SCAN single point, 2 runs (2 atoms): 3 s (6×6×6 k-mesh) and 4 s (9×9×9 k-mesh) on 4 vCPUs (AMD EPYC).", "Our DFT code, r²SCAN single point with band energies, 3 runs (2 atoms, 7×7×7 k-mesh): from 3 s (bands at 73 k-points) to 4 s (bands at 4 k-points) on 4 vCPUs (AMD EPYC), summing to 10 s.", "Our DFT code, HSE06 single point (2 atoms, 6×6×6 k-mesh): 6 s on 16 vCPUs (AMD EPYC).", "Our DFT code, r²SCAN DFPT Γ-point phonons, permittivity and Born charges with their ground state (2 atoms, 9×9×9 k-mesh, further k-points of its own for the field's response): 20 s on 4 vCPUs (AMD EPYC).", "Our DFT code, r²SCAN DFPT Γ-point phonons with their ground state (2 atoms, 14×14×14 k-mesh): 7 s on 16 vCPUs (AMD EPYC).", "pydefect, finite-size charge corrections, 9 runs: 2 to 3 s each on 4 vCPUs (AMD EPYC), summing to 20 s.", "Its runs, timed or not, include those on the perfect crystal, and the semilocal search for the defect's structures."]}}